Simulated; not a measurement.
{"formula": "TiBr4", "space_group": "Pa-3", "property": "relaxed structure and ground state", "method": {"name": "revPBE+D3", "program": "dft", "in_general": "The crystal is relaxed with density functional theory in a plane-wave PAW code, using revPBE+D3, with spin. That is revPBE, a GGA functional, with the D3(BJ) correction for dispersion forces. DFT starts from a learned potential's guess (PET-MAD or PET-OMat) where that lies near the starting structure, and from the starting structure too where the guess goes far. A few collinear magnetic orders are tried wherever a moment survives, and the relaxation keeps the starting symmetry unless such an order lowers it. All this is at 0 K, for perfectly ordered crystals, without zero-point energy, spin–orbit coupling or a Hubbard U."}, "values": {"volume_Å3_per_atom": 33.36, "density_g_per_cm3": 3.66, "formation_energy_eV_per_atom": -1.107, "band_gap_eV": 2.63, "least_direct_gap_eV": 2.63, "magnetic_order": "none"}, "structure": {"cell": {"a": 11.009}, "sites": [["Ti", "8c", 0.1273, 0.1273, 0.1273], ["Br", "8c", 0.2496, 0.2496, 0.2496], ["Br", "24d", 0.0033, 0.2492, 0.0061]], "relaxed_in": "revPBE+D3", "starting_structure": "a measured one from the Crystallography Open Database", "before_relaxation": {"space_group": "Pa-3", "cell": {"a": 11.258}, "sites": [["Ti", "8c", 0.1311, 0.1311, 0.1311], ["Br", "8c", 0.248, 0.248, 0.248], ["Br", "24d", 0.0094, 0.2482, 0.0165]]}}, "measured": ["Measured at an unlisted temperature: a = 11.258 Å (Zhurnal Neorganicheskoi Khimii 35, 882, 1990; COD 1535632). The relaxed volume is 6.5% smaller. In the measured cell, the relaxed fractional coordinates put every atom within 0.14 Å of its measured place."], "notes_on_the_results": {"notes": ["Relaxed TiBr₄: space group Pa-3, 40 atoms in the primitive cell, 33.36 Å³ per atom, 3.66 g/cm³", "Neighbours: Ti has 4 Br at 2.33 Å [TiBr₄ tetrahedron]. Br1 has 1 Ti at 2.33 Å. Br2 has 1 Ti at 2.33 Å.", "The strongest bonds, judged by their lengths, form separate TiBr₄ groups, and the shortest contact between those is Br–Br at 3.88 Å.", "Formation energy: −1.107 eV per atom, from ω-Ti (space group P6/mmm; revPBE+D3 puts this form 19 meV per atom lower than hcp Ti) and solid Br₂ (space group Cmce).", "Magnetism: no moments survive from a start with parallel spins.", "Band gap (revPBE+D3): 2.63 eV, direct, at Γ."]}, "run_times": {"this_calculation": ["The learned potential PET-MAD, first guess at the structure, which DFT may not use (40 atoms): 17 s on 4 vCPUs (AMD EPYC).", "revPBE+D3 single point (40 atoms, 2×2×2 k-mesh, spin-polarised): 23 s on 4 vCPUs (AMD EPYC).", "revPBE+D3 relaxation, 2 runs (40 atoms): 18 s (32 k-points, 2 steps) and 31 s (2×2×2 k-mesh, 6 steps) on 16 vCPUs (Intel Xeon).", "revPBE+D3 single point with band energies (40 atoms, 2×2×2 k-mesh, bands at 18 k-points): 13 s on 16 vCPUs (AMD EPYC).", "revPBE+D3 single point with band energies (40 atoms, 2×2×2 k-mesh, bands at 2 k-points): 10 s on 4 vCPUs (AMD EPYC).", "s-dftd3, D3 dispersion energies at several volumes (40 atoms): 1 s on 4 vCPUs (AMD EPYC).", "Together these used 20 vCPU-minutes."]}}